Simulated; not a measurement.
{"formula": "AgVO3", "space_group": "C2/c", "property": "electric field gradients and quadrupole couplings", "method": {"name": "r²SCAN", "program": "dft", "known_error": "In our tests on 74 crystals, 83 quadrupole couplings of various elements lay typically 10% from the measured ones, and within 25% four times in five, though small ones can be far off."}, "notes": ["The gradients are for atoms at rest. Vzz is the tensor's principal value of largest size. A coupling is the size of eQVzz/h, for the isotope's tabulated quadrupole moment Q (Stone, IAEA, INDC(NDS)-0833, 2021). A site's number counts its element's sites in the structure's order.", "The remaining notes are on the crystal's structure and ground state.", "A crystal with this formula and space group has been made, but this one began from another, predicted structure, and needn't have the same arrangement of atoms.", "r²SCAN puts Cu's and Ag's filled d levels too high, so such a compound's gap is typically 0.8 to 1.5 eV too narrow, and can close."], "values": {"sites": {"Ag1": {"Vzz_1e21_V_per_m2": -3.41, "asymmetry": 0.22}, "Ag2": {"Vzz_1e21_V_per_m2": -9.66, "asymmetry": 0.42}, "V": {"Vzz_1e21_V_per_m2": -3.24, "asymmetry": 0.25, "Vzz_axis": "at 24° to its shortest bond (to O)", "isotope": "51V", "quadrupole_coupling_size_MHz": 4.08, "highest_NQR_line_MHz": 0.868}, "O1": {"Vzz_1e21_V_per_m2": -4.39, "asymmetry": 0.4, "isotope": "17O", "quadrupole_coupling_size_MHz": 2.71, "highest_NQR_line_MHz": 0.791}, "O2": {"Vzz_1e21_V_per_m2": 3.47, "asymmetry": 0.61, "isotope": "17O", "quadrupole_coupling_size_MHz": 2.15, "highest_NQR_line_MHz": 0.607}, "O3": {"Vzz_1e21_V_per_m2": -3.36, "asymmetry": 0.17, "isotope": "17O", "quadrupole_coupling_size_MHz": 2.08, "highest_NQR_line_MHz": 0.62}}}, "structure": {"cell": {"a": 10.722, "b": 9.979, "c": 5.77, "beta": 110.76}, "sites": [["Ag", "4e", 0, 0.0883, 0.25], ["Ag", "4e", 0, 0.7588, 0.25], ["V", "8f", 0.185, 0.4167, 0.234], ["O", "8f", 0.1306, 0.2628, 0.1414], ["O", "8f", 0.1314, 0.4674, 0.48], ["O", "8f", 0.1491, 0.0815, 0.6573]], "relaxed_in": "r²SCAN", "starting_structure": "a calculated one from the Alexandria database"}, "ground_state": {"method": "r²SCAN", "program": "dft", "energy_above_hull_meV_per_atom": 5, "magnetic_order": "none"}, "notes_on_the_results": {"notes": ["By Löwdin's projections, V's d orbitals hold 3.27 electrons, and dxy + dx²−y² − (dxz + dyz)/2 − dz² is −0.17, with z along the axis of Vzz. These counts move charge from anions to cations, so they compare only between sites with like neighbours, and to about 0.03 electron. A positive imbalance makes Vzz more positive, but uneven p orbitals, which aren't counted, often outweigh it.", "The remaining notes are on the crystal's structure and ground state.", "The crystal lies 5 meV per atom above another structure of this formula, one from the Materials Project in space group Cm."]}, "run_times": {"this_property": ["r²SCAN single point with electric field gradients (20 atoms, 144 k-points): 17 s on 16 vCPUs (Intel Xeon).", "r²SCAN single point (20 atoms, 144 k-points): 9 s on 16 vCPUs (AMD EPYC).", "Together these used 6.9 vCPU-minutes."]}}